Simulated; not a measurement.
{"formula": "BaSrHfZrO6", "space_group": "F-43m", "property": "relaxed structure and formation energy", "method": {"name": "r²SCAN", "program": "dft", "known_error": "On oxides and halides in our tests, it missed measured formation enthalpies by 0.07 eV per atom and volumes by 1% on average. Its competing phases and elements may have used any of our builds. Put on one zero, their energies agreed within 0.13 meV per atom in nine of ten, but about one magnetic run in fifty ended in another state."}, "notes": ["A learned potential took the relaxation's first steps, and DFT finished it. No distortion of lower symmetry was looked for, except any that an order of spins or orbitals brings, so the crystal may be unstable against one.", "The values with spin–orbit coupling rest on a further run, with no atom moved. All the others leave it out.", "The hull is built from a list of measured and predicted phases of these elements, in the same method. Most of those were relaxed by a learned potential and then loosely by DFT, which in a few left the potential's cell as it was.", "In our tests the cohesive energies of 22 transition metals missed by 0.4 eV per atom on average, and a compound carries its elements' errors in proportion.", "The relaxed crystal is itself among the listed phases, one from the Materials Project.", "The gap in r²SCAN is typically 20 to 30% too narrow, by our tests."], "values": {"formation_energy_eV_per_atom": -3.598, "energy_above_hull_meV_per_atom": 26, "cohesive_energy_eV_per_atom": 6.89, "band_gap_eV": 4.02, "gap_is_direct": true, "least_direct_gap_eV": 4.02, "density_g_per_cm3": 6.8, "volume_Å3_per_atom": 14.43, "magnetic_order": "none", "formation_energy_with_spin_orbit_eV_per_atom": -3.597, "band_gap_with_spin_orbit_eV": 3.97, "least_direct_gap_with_spin_orbit_eV": 3.97, "dimensions_of_bonding": 3, "is_polar": false, "nearest_neighbours_Å": {"Hf–O": 2.07, "Zr–O": 2.09, "Ba–O": 2.94, "Sr–O": 2.94}, "neighbours": {"Ba": "12 O at 2.94 Å [BaO₁₂ cuboctahedron]", "Sr": "12 O at 2.94 Å [SrO₁₂ cuboctahedron]", "Hf": "6 O at 2.07 Å [HfO₆ octahedron]", "Zr": "6 O at 2.09 Å [ZrO₆ octahedron]", "O": "1 Hf at 2.07 Å, 1 Zr at 2.09 Å (Hf–O–Zr 180°), 2 Ba at 2.94 Å and 2 Sr at 2.94 Å"}, "shortest_distances_of_other_pairs_Å": {"Ba–Hf": 3.61, "Ba–Zr": 3.61, "Sr–Hf": 3.61, "Sr–Zr": 3.61}, "lowest_mixture_of_other_formulas": [{"formula": "BaZrO3", "space_group": "Pm-3m", "share_of_atoms": 0.5, "formation_energy_eV_per_atom": -3.596, "structure_is_from": "the Materials Project"}, {"formula": "SrHfO3", "space_group": "Pnma", "share_of_atoms": 0.5, "formation_energy_eV_per_atom": -3.652, "structure_is_from": "the Materials Project"}], "energy_above_that_mixture_meV_per_atom": 26}, "structure": {"cell": {"a": 8.326}, "sites": [["Ba", "4a", 0, 0, 0], ["Sr", "4b", 0.5, 0.5, 0.5], ["Hf", "4c", 0.25, 0.25, 0.25], ["Zr", "4d", 0.75, 0.75, 0.75], ["O", "24g", 0.0009, 0.25, 0.25]], "relaxed_in": "r²SCAN", "before_relaxation": {"source": "a calculated one from the Materials Project", "space_group": "F-43m", "cell": {"a": 8.403}, "sites": [["Ba", "4a", 0, 0, 0], ["Sr", "4b", 0.5, 0.5, 0.5], ["Hf", "4c", 0.25, 0.25, 0.25], ["Zr", "4d", 0.75, 0.75, 0.75], ["O", "24g", 0.0018, 0.25, 0.25]]}}, "notes_on_the_results": {"notes": ["Through its 12 O, Ba shares faces with 6 Sr, 4 Hf and 4 Zr, and corners with 12 Ba. Through its 12 O, Sr shares faces with 6 Ba, 4 Hf and 4 Zr, and corners with 12 Sr. Through its 6 O, Hf shares faces with 4 Ba and 4 Sr, and corners with 6 Zr. Through its 6 O, Zr shares faces with 4 Ba and 4 Sr, and corners with 6 Hf.", "The formation energy is relative to bcc Ba, fcc Sr (ferromagnetic in r²SCAN, unlike the real metal; the moments lower that metal by about 8 meV per Sr atom), hcp Hf, ω-Zr (lower in r²SCAN than its usual form) and O₂ molecules.", "Another structure of this formula, one from the Materials Project in space group P2_1, lies 14 meV per atom below the crystal. That structure has a formation energy of −3.612 eV per atom and 14.3 Å³ per atom, and is listed with 20 atoms in its primitive cell. On its own mesh of k-points, that structure's gap is 4.2 eV in r²SCAN.", "No moments survive from a start with parallel spins.", "The band gap is direct, at Γ."]}, "run_times": {"relaxation_and_ground_state": ["r²SCAN single point, 3 runs (10 atoms): from 6 s (4×4×4 k-mesh) to 11 s (4×4×4 k-mesh, spin-polarised) on 4 vCPUs (AMD EPYC), summing to 26 s.", "r²SCAN relaxation (10 atoms, 4×4×4 k-mesh, 5 steps): 10 s on 4 vCPUs (AMD EPYC).", "r²SCAN single point with band energies, 2 runs (10 atoms, 4×4×4 k-mesh): 7 s (bands at 2 k-points) and 11 s (bands at 32 k-points) on 4 vCPUs (AMD EPYC).", "r²SCAN+SOC single point with band energies (10 atoms, 4×4×4 k-mesh, bands at 6 k-points): 15 s on 4 vCPUs (AMD EPYC).", "Together these used 4.6 vCPU-minutes."]}}